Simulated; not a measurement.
{"formula": "IrCuAg", "space_group": "P4/nmm", "property": "optical response and colour of a metal", "method": {"name": "r²SCAN", "program": "dft", "known_error": "In our tests on 21 metals, its reflectance near 633 nm missed the measured one by 4 percentage points in the median, but by 19 to 28 in copper, TiN and AuAl₂, and in an earlier test by 38 in VN."}, "notes": ["The spectrum is that of independent particles, without local fields or spin–orbit coupling. The free electrons' damping isn't calculated, but taken as 0.1 eV. The transitions between bands are smeared by 0.1 eV, and their lifetimes, which would smooth peaks and dips, are left out.", "A reflectance is a flat surface's at normal incidence, and the colour is that of its mirror reflection in daylight. They and ε are means over polarisations. The film is free-standing and has that mean ε, and the sunlight is AM1.5G. The sphere is far smaller than the wavelength, and a value for a range is a mean over photon energy.", "r²SCAN puts the filled d bands of Cu and Ag too high, so any transitions from them begin too low, in a true metal by some tenths of an eV.", "The lowest plasmon is taken as the first energy at which ε₁ rises through zero with an ε₂ under 2, or under 5 if that zero is sharp. The strongest peak of energy loss can lie far higher. Over 8 eV ε₁ often grazes zero, so the plasmon can be many eV wide, and another zero could have counted. Its energy hasn't been tested against measurement."], "structure": {"origin_choice": 2, "cell": {"a": 2.748, "c": 11.389}, "sites": [["Ir", "2c", 0.25, 0.25, 0.0783], ["Cu", "2c", 0.25, 0.25, 0.7641], ["Ag", "2c", 0.25, 0.25, 0.4034]], "relaxed_in": "r²SCAN", "starting_structure": "a calculated one from the Alexandria database"}, "values": {"unscreened_plasma_energy_of_free_electrons_eV": 5.27, "least_unscreened_plasma_energy_over_polarisations_eV": 4.08, "polarisation_of_plasmon_and_onset": "across c", "lowest_plasmon_eV": 23.45, "interband_onset_eV": null, "reflectance_percent": {"450 nm": 64, "550 nm": 68, "633 nm": 70, "650 nm": 71}, "permittivity_at_633_nm": {"ε1": -16, "ε2": 27}, "interband_ε2": {"0.5 eV": 69, "0.75 eV": 65, "1 eV": 55, "1.25 eV": 53, "1.5 eV": 47, "2 eV": 25, "3 eV": 13, "5 eV": 5.5}, "plasmonic_quality_−ε1/ε2_at_633_nm": 0.6, "colour_CIELAB": {"L*": 86, "a*": -1, "b*": 3, "C*": 3}, "sunlight_absorbed_by_an_opaque_piece_percent": 30, "daylight_through_a_10_nm_film_percent": 17, "width_of_hyperbolic_range_eV": 0.0, "absorption_of_a_small_sphere_in_water_um2_per_um3": {"400 to 700 nm": 13, "700 to 1350 nm": 2.9}, "mean_interband_ε2_from_800_to_2500_nm": 57}, "ground_state": {"method": "r²SCAN", "program": "dft", "energy_above_hull_meV_per_atom": 77, "magnetic_order": "none"}, "notes_on_the_results": {"notes": ["The free electrons' plasma energy is 5.27 eV (5.8 across c and 4.1 along c). The plasmon is given for light polarised across c, where the crystal conducts best. That polarisation's ε₁ first rises through zero at 0.99 eV, but with an ε₂ of 51 that is too damped to count as a plasmon. The lowest zero that is sharp, or has little loss, is the plasmon at 23.45 eV.", "Up to 8 eV, the mean ε₂ of the transitions between bands has a local peak of 69 at 0.5 eV. For light polarised across c, the ε₂ of the transitions between bands is already over 1 at 0.3 eV, the lowest energy that is looked at, so no onset is given. A clear window, in which it stays under 1 just above the plasmon, is looked for only where the plasmon lies under 5 eV.", "At 633 nm, depending on the polarisation, it reflects 73% across c and 65% along c, a contrast of 7 points by the unrounded values.", "The absorption of a small sphere of it in water has no strong, clear peak between 0.5 and 5 eV, but rises to 95 μm² per μm³ by 5 eV. The sphere's plasmon needs ε₁ near −3.5 and a small ε₂.", "From 1.00 eV to 1.24 eV, ε₁ is negative for one polarisation and positive for another. But to count as hyperbolic it has to be larger in size than ε₂ in both, and no such range is 0.05 eV wide. Within that stretch it comes nearest at 1.08 eV, where ε is 2.3 + 54i across c and −21 + 66i along c."]}, "run_times": {"this_property": ["r²SCAN single point with independent-particle optics (6 atoms, 676 k-points, 338-point k-mesh for the optics, 94 bands, k·p interpolation between the k-points): 1.8 min on 4 vCPUs (Intel Xeon)."]}}